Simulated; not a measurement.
{"formula": "Y2Fe12As7", "space_group": "P-6", "property": "relaxed structure and formation energy", "method": {"name": "r²SCAN", "program": "dft", "known_error": "On magnetic metals in our tests, it missed measured formation enthalpies by 0.08 eV per atom and volumes by 2% on average. Its competing phases and elements may have used any of our builds. Put on one zero, their energies agreed within 0.13 meV per atom in nine of ten, but about one magnetic run in fifty ended in another state."}, "notes": ["The hull is built from a list of measured and predicted phases of these elements, in the same method. Most of those were relaxed by a learned potential and then loosely by DFT, which in a few left the potential's cell as it was.", "In our tests the cohesive energies of 22 transition metals missed by 0.4 eV per atom on average, and a compound carries its elements' errors in proportion.", "The states at the Fermi level are averaged over about 0.1 eV.", "A label such as Y1 counts that element's sites, in the structure's order.", "r²SCAN puts the magnetic metals Cr, Fe and Co too low in energy beside many of their compounds, so one that has been made can seem unstable, most of all where that element is among its competing phases. In our tests, the formation energies of CoSb, Co₂P, Zr₂Co, HfCo₂, FeGe, FeSi and Cr₃Si lay about 0.1 to 0.2 eV per atom above measured ones, but those of Pt's alloys with Cr or Fe (CrPt₃, FePt, FePt₃ and Fe₃Pt) lay about as far below.", "r²SCAN can give a metal moments that are too large, or that the real one lacks, and can choose the wrong order."], "caution": "Some of these results are doubtful; see the notes after them.", "values": {"formation_energy_eV_per_atom": -0.303, "energy_above_hull_meV_per_atom": 99, "cohesive_energy_eV_per_atom": 4.32, "band_gap_eV": 0.0, "states_at_fermi_level_per_eV_per_atom": 0.52, "unenhanced_sommerfeld_coefficient_mJ_per_K2_per_mol_of_atoms": 1.23, "density_g_per_cm3": 7.29, "volume_Å3_per_atom": 14.88, "magnetic_order": "antiferromagnetic", "kind_of_order_is_decided_in_this_method": false, "net_moment_μB_per_formula_unit": 0.0, "dimensions_of_bonding": 3, "is_polar": false, "nearest_neighbours_Å": {"Fe–As": 2.39, "Y–As": 2.87}, "neighbours": {"Y1": "6 As at 2.87 Å and 12 Fe (3 at 3.28, 6 at 3.29 and 3 at 3.31 Å) [YAs₆ trigonal prism]", "Y2": "6 As at 2.94 Å and 9 Fe (6 at 3.22 and 3 at 3.29 Å) [YAs₆ trigonal prism]", "Fe1": "4 As (1 at 2.43, 2 at 2.45 and 1 at 2.52 Å), 5 Fe (2 at 2.65, 1 at 2.75 and 2 at 3.02 Å) and 3 Y (2 at 3.22 and 1 at 3.28 Å) [FeAs₄ tetrahedron, angles 99 to 115°]", "Fe2": "4 As (1 at 2.39, 2 at 2.46 and 1 at 2.50 Å), 7 Fe at 2.68 to 2.98 Å and 1 Y at 3.31 Å [FeAs₄ tetrahedron, angles 94 to 118°]", "Fe3": "4 As (2 at 2.46, 1 at 2.48 and 1 at 2.49 Å), 5 Fe (2 at 2.65, 2 at 2.68 and 1 at 2.96 Å) and 3 Y at 3.29 Å [FeAs₄ tetrahedron, angles 98 to 116°]", "Fe4": "5 As (1 at 2.52, 2 at 2.63 and 2 at 2.70 Å) and 9 Fe at 2.74 to 3.21 Å", "As1": "9 Fe (3 at 2.39 and 6 at 2.63 Å)", "As2": "7 Fe at 2.43 to 2.70 Å and 2 Y at 2.94 Å", "As3": "7 Fe at 2.45 to 2.52 Å and 2 Y at 2.87 Å"}, "shortest_distances_of_other_pairs_Å": {"Y–Y": 3.72}, "lowest_mixture_of_other_formulas": [{"formula": "FeAs", "space_group": "Pnma", "share_of_atoms": 0.425, "formation_energy_eV_per_atom": -0.105, "structure_is_from": "the Materials Project"}, {"formula": "Fe14As", "space_group": "P-1", "share_of_atoms": 0.385, "formation_energy_eV_per_atom": -0.029, "structure_is_from": "our own calculations"}, {"formula": "YAs", "space_group": "Fm-3m", "share_of_atoms": 0.191, "formation_energy_eV_per_atom": -1.816, "structure_is_from": "the Materials Project"}], "energy_above_that_mixture_meV_per_atom": 99}, "structure": {"cell": {"a": 9.844, "c": 3.723}, "sites": [["Y", "1a", 0, 0, 0], ["Y", "1d", "1/3", "2/3", 0.5], ["Fe", "3j", 0.1042, 0.3732, 0], ["Fe", "3j", 0.3877, 0.2154, 0], ["Fe", "3k", 0.0511, 0.7542, 0.5], ["Fe", "3k", 0.5258, 0.1194, 0.5], ["As", "1e", "2/3", "1/3", 0], ["As", "3j", 0.0777, 0.6053, 0], ["As", "3k", 0.2395, 0.0404, 0.5]], "relaxed_in": "r²SCAN", "before_relaxation": {"source": "a guess, made by putting other elements into another crystal's structure, and relaxing or resizing it with learned potentials", "space_group": "P-6", "cell": {"a": 9.6, "c": 3.892}, "sites": [["Y", "1a", 0, 0, 0], ["Y", "1d", "1/3", "2/3", 0.5], ["Fe", "3j", 0.0988, 0.3726, 0], ["Fe", "3j", 0.3796, 0.2019, 0], ["Fe", "3k", 0.0272, 0.7365, 0.5], ["Fe", "3k", 0.5443, 0.1158, 0.5], ["As", "1e", "2/3", "1/3", 0], ["As", "3j", 0.082, 0.6145, 0], ["As", "3k", 0.2377, 0.0228, 0.5]]}}, "notes_on_the_results": {"notes": ["DFT reaches this structure both by itself and after a learned potential has taken the relaxation's first steps. No distortion of lower symmetry was looked for, except any that an order of spins or orbitals brings, so the crystal may be unstable against one.", "Through its 6 As, each Y shares faces with 2 Y, edges with 12 Fe, and corners with 18 Fe. Through their 4 As, Fe1 and Fe3 each share edges with 3 Y and 5 Fe, and corners with 2 Y and 14 Fe (Fe–As–Fe 98 to 141°). Through its 4 As, Fe2 shares edges with 1 Y and 7 Fe, and corners with 4 Y and 12 Fe (Fe–As–Fe 98 to 141°). Through its 5 As, Fe4 shares edges with 1 Y and 11 Fe, and corners with 4 Y and 12 Fe (Fe–As–Fe 103 to 139°).", "The formation energy is relative to hcp Y (ferromagnetic in r²SCAN, unlike the real metal; the moments lower that metal by about 40 meV per Y atom), ferromagnetic bcc Fe and black As (not its usual form).", "Another structure of this formula, one built by analogy with a form of Y₂Ni₁₂As₇, in space group Pm, lies 4 meV per atom below the crystal, which counts as a tie, and has nearly the same volume.", "The magnetic order is undecided, since the lowest states are too close to rank with confidence.", "A non-collinear magnetic order, of which none was calculated, is likely to be lower.", "In its magnetic order, a distortion strains the crystal by up to 0.4% and shifts atoms by up to 0.04 Å, which is averaged out in the structure that is given."]}, "run_times": {"relaxation_and_ground_state": ["The learned potential PET-OMat, first guess at the structure, which DFT may not use (21 atoms): 9 s on 4 vCPUs (AMD EPYC).", "r²SCAN single point, 3 runs (21 atoms): from 44 s (160 k-points, light settings) to 58 s (54 k-points, spin-polarised) on 4 vCPUs (Intel Xeon), summing to 2.6 min.", "r²SCAN single point, 22 runs (spin-polarised): from 18 s (21 atoms, 160 k-points, light settings) to 2.7 min (42 atoms, 80 k-points, light settings) on 16 vCPUs, summing to 27 min.", "r²SCAN relaxation, 5 runs (spin-polarised): from 55 s (21 atoms, 63 k-points, 8 steps) to 4.0 min (21 atoms, 160 k-points, 6 steps) on 16 vCPUs (Intel Xeon), summing to 11 min.", "r²SCAN single point with band energies (42 atoms, 234 k-points, bands at 132 k-points, spin-polarised): 11 min on 16 vCPUs (Intel Xeon).", "Together these used 13 vCPU-hours."]}}